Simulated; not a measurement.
{"formula": "Ce2SBr2", "space_group": "R-3m", "property": "plasma frequency and Fermi velocity", "method": {"name": "r²SCAN+rVV10", "program": "The DFT code and BoltzTraP2 26.3.1", "known_error": "In our tests on 28 metals, its plasma frequencies missed the measured ones by 13% in the median and were mostly too high, most of all in the magnets Fe and FeSn, at 1.7 and 2.6 times the measured."}, "notes": ["BoltzTraP2 interpolated the bands from 4062 irreducible k-points. The sums over the Fermi surface are at 300 K, without spin–orbit coupling, averaged over magnetic domains. The plasma frequency is Drude's, unscreened. All electrons are taken to have one mean free path λ, which isn't calculated. Correlations that make electrons heavier are left out.", "These are the figures of the magnetic order that is given, and can change much with that order.", "Where Ce's 4f states lie at the Fermi level, their correlation can make the real velocity and plasma frequency far lower.", "The remaining notes are on the crystal's structure and ground state.", "r²SCAN leaves the 4f electron of trivalent Ce at the Fermi level, which can make an insulator a metal. A partly filled 4f shell has several states in r²SCAN, and a calculation can end in one that is up to 0.1 eV per atom above the lowest.", "Without a U, r²SCAN+rVV10 can turn an insulating oxide or halide with moments into a metal.", "r²SCAN+rVV10 can give a metal moments that are too large, or that the real one lacks, and can choose the wrong order."], "caution": "Some of these results are doubtful; see the notes after them.", "structure": {"cell": {"a": 4.13, "c": 29.71}, "sites": [["Ce", "6c", 0, 0, 0.3856], ["S", "3a", 0, 0, 0], ["Br", "6c", 0, 0, 0.218]], "relaxed_in": "r²SCAN+rVV10", "starting_structure": "a calculated one from the Alexandria database"}, "values": {"plasma_frequency_eV": 1.72, "rms_fermi_velocity_1e5_m_per_s": 2.56, "resistivity_times_mean_free_path_1e-16_ohm_m2": 44.1, "lowest_plasma_frequency_eV": 0.1, "highest_plasma_frequency_eV": 2.11, "resistivity_times_mean_free_path_along_best_axis_1e-16_ohm_m2": 29.5, "resistivity_times_mean_free_path_along_worst_axis_1e-16_ohm_m2": null}, "ground_state": {"method": "r²SCAN+rVV10", "program": "dft", "energy_above_hull_meV_per_atom": 0, "magnetic_order": "antiferromagnetic", "kind_of_order_is_decided_in_this_method": false}, "notes_on_the_results": {"notes": ["The plasma frequency is 2.11 eV in the ab plane and 0.10 along c, with a root mean square of 1.72. On their own k-mesh, these sums have 0.50 states per eV and atom at the Fermi level.", "The resistivity times λ is 29.5 × 10⁻¹⁶ Ω m² in the ab plane and 9200 along c, with a harmonic mean of 44.1. A product of over 999 isn't given as a value, since it is only rough, and the k-mesh's noise can make it far too low.", "A plasma frequency under 0.2 eV may be mostly the k-mesh's noise.", "The remaining notes are on the crystal's structure and ground state.", "The magnetic order is undecided, since the states that were compared may fill their orbitals differently.", "An earlier run with moments ended about 41 meV per atom below the ground state that is given, in a state of the electrons that the final runs didn't find again. So the crystal's energy is probably too high by about that, and the differences between its magnetic orders are in doubt.", "In its magnetic order, a distortion strains the crystal by up to 0.3%, which is averaged out in the structure that is given."]}, "run_times": {"this_property": ["r²SCAN+rVV10 single point with band energies, 28 runs (10 atoms, 288 k-points, spin-polarised): from 1.7 min (bands at 80 k-points) to 9.2 min (bands at 1,015 k-points) on 16 vCPUs, summing to 2.3 h.", "r²SCAN+rVV10 single point with band energies, 12 runs (10 atoms, 288 k-points, spin-polarised): from 2.5 min (bands at 198 k-points) to 7.0 min (bands at 1,015 k-points) on 32 vCPUs, summing to 59 min.", "BoltzTraP2, band interpolation and Boltzmann transport, 4 runs (10 atoms, 16 bands): from 5 s (80 irreducible k-points) to 10 s (1,454 irreducible k-points) on 4 vCPUs (AMD EPYC), summing to 29 s.", "BoltzTraP2, band interpolation and Boltzmann transport (10 atoms, 16 bands, 4,062 irreducible k-points): 47 s on 32 vCPUs (AMD EPYC).", "Together these used 68 vCPU-hours."]}}